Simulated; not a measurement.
{"formula": "K2SrPuF8", "space_group": "I-4m2", "property": "magnetic ground state among collinear orders", "method": {"name": "r²SCAN+U (U = 1 eV on Pu)", "program": "dft", "known_error": "Our tests don't give its error for the magnetic order of a compound of Np or Pu, and it can choose the wrong order, or give one to a crystal that really has none."}, "notes": ["The moments are spins alone, and a site's is that within a sphere whose radius is about 0.4 of its atom's shortest bond.", "The values with spin–orbit coupling rest on a further run, with no atom moved and the spins started along c. All the others leave it out. A small change in an actinide's spin doesn't show that the coupling matters little.", "The moments on plutonium are the spins alone, without the orbital moment, which opposes the spin and is usually as large or larger. The real moments on plutonium, and their order, may be quite different, or they may vanish.", "With spin–orbit coupling a gap in r²SCAN+U is usually too narrow, so it needn't be nearer the real one than the gap without."], "caution": "Some of these results are doubtful; see the notes after them.", "structure": {"cell": {"a": 5.897, "c": 11.301}, "sites": [["K", "2a", 0, 0, 0], ["K", "2c", 0, 0.5, 0.25], ["Sr", "2b", 0, 0, 0.5], ["Pu", "2d", 0, 0.5, 0.75], ["F", "16j", 0.2143, 0.27, 0.6326]], "relaxed_in": "r²SCAN+U (U = 1 eV on Pu)", "starting_structure": "a calculated one from the Alexandria database"}, "values": {"magnetic_order": "ferromagnetic", "kind_of_order_is_decided_in_this_method": false, "net_moment_μB_per_formula_unit": 4.0, "magnetisation_T": 0.24, "site_moments_μB": {"Pu": 3.6}, "with_spin_orbit": {"sizes_of_spin_moments_μB": {"Pu": 3.45}, "net_spin_moment_μB_per_formula_unit": 3.85}, "without_it_on_the_same_k_points": {"sizes_of_spin_moments_μB": {"Pu": 3.6}, "net_spin_moment_μB_per_formula_unit": 4.0}, "list_of_orders": [{"order": "spins opposed in none of the Pu–Pu pairs at 5.90 Å and all at 7.02 Å", "energy_meV_per_magnetic_atom": -0.2}, {"order": "spins opposed in all of the Pu–Pu pairs at 5.90 Å and half at 7.02 Å", "energy_meV_per_magnetic_atom": -0.1}, {"order": "parallel spins", "energy_meV_per_magnetic_atom": 0}, {"order": "spins opposed in half of the Pu–Pu pairs at 5.90 Å and half at 7.02 Å", "energy_meV_per_magnetic_atom": 0.1}]}, "ground_state": {"method": "r²SCAN+U", "program": "dft", "energy_above_hull_meV_per_atom": 5}, "notes_on_the_results": {"notes": ["By their coarse meshes of k-points, the list's energies can be several meV off.", "The lowest orders that were compared lie within 1 meV per magnetic atom of each other, so in this method the crystal would order only below about 10 K, if at all, unless other pairs of spins couple more strongly.", "The magnetic order is undecided, since the lowest states are too close to rank with confidence. One of them has opposed spins and no net moment, and the values are for another.", "This is the lowest state found from six collinear starts. The list's distances and energies, per Pu, are from rougher runs with fewer k-points, on the structure relaxed from parallel spins. With the full k-points, and relaxed only where that promised a gain, the best other state lies within 0.1 meV per Pu of it.", "An order of the f orbitals shifts atoms by up to 0.03 Å, which is averaged out in the structure that is given. Before that averaging, Pu has 8 F (6 at 2.27 and 2 at 2.30 Å).", "The electrons with a U may settle in several states, and this is the lowest that a search found in this cell. The orbitals with a U have less symmetry than the starting structure, and the atoms were free to follow. A run that starts from free atoms' orbitals, with high parallel spins, ends instead in another insulating state. That lies 4 meV per atom above the lowest state that a search of the orbitals finds, with both on a starting guess that a learned potential had relaxed and DFT hadn't."]}}